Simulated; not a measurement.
{"formula": "Ba2NdSbO6", "space_group": "R-3", "property": "point defect", "of": {"defect": "W on Sb's site"}, "method": {"name": "HSE06 supercell at one k-point, with the atoms held where r²SCAN left them after a search in PBEsol, and corrected for its size", "program": "VASP 6.6.1, with our DFT code for the band gap and the permittivities, and pydefect 0.10.1 for the correction"}, "notes": ["Charges from +1 to −3 were calculated, in a supercell of 60 atoms whose images lie 10.5 Å apart. There, at one mean-value k-point, away from Γ, VASP relaxed 21 defect structures with PBEsol, and then, with r²SCAN, the best at each charge that the defect held. A relaxation stops, often at its first step in the second functional, once it is predicted to gain under 4 meV more in the first or 8 meV in the second, and that gain is counted. One that runs out of steps may have up to 50 meV left. The size correction (after Kumagai and Oba) uses a static permittivity of 21 to 26 by axis.", "Where W has a partly filled d or f shell, its levels are less sure, since its structures and spins come from semilocal functionals, and a hybrid too can misplace such a shell.", "Each charge's spin was chosen at a k-point that splits degenerate levels, and in PBEsol unless another came close there, so a higher one may be the true one. Only the nearest neighbours are listed, so longer bonds may be left out.", "Spin–orbit coupling is left out, though it is strong in the 5d shell of W, so any level or spin that involves that shell is less sure.", "The remaining notes are on the crystal's structure and ground state.", "Nd is calculated as trivalent, with its 4f electrons held in the core, so their moment and levels are left out. Its PAW file is pslibrary's, regenerated with an added f projector that was set by agreement with VASP.", "The gap in r²SCAN is usually too narrow, but the 4f levels that are left out, above all Pr's and Tb's, can really lie inside a wide gap, and make the real one narrower still.", "The ground state's values with spin–orbit coupling are our DFT code's without it, plus the changes that VASP finds in r²SCAN, since our DFT code can't add it with our PAW files that hold 4f electrons in the core."], "caution": "Some of these results are doubtful; see the notes after them.", "structure": {"cell": {"a": 6.087, "c": 14.798}, "sites": [["Ba", "6c", 0, 0, 0.251], ["Nd", "3a", 0, 0, 0], ["Sb", "3b", 0, 0, 0.5], ["O", "18f", 0.0273, 0.4727, 0.2443]], "relaxed_in": "r²SCAN", "starting_structure": "a calculated one from the Materials Project"}, "values": {"host_band_gap_eV": 5.73, "stable_charges": null, "transition_levels": [{"charges": "+1/0", "above_valence_band_eV": 3.89, "below_conduction_band_eV": 1.83}, {"charges": "0/-1", "above_valence_band_eV": 4.4, "below_conduction_band_eV": 1.32}, {"charges": "-1/-3", "above_valence_band_eV": null, "below_conduction_band_eV": null}]}, "ground_state": {"method": "r²SCAN", "program": "our DFT code", "energy_above_hull_meV_per_atom": 0, "magnetic_order_without_4f_moments": "none"}, "notes_on_the_results": {"notes": ["VASP then ran HSE06 on five of the defect's structures and on the perfect cell, with the atoms held. Those are the states that were stable in r²SCAN or might become so, with any other spin that lay lowest in PBEsol but that neither of the two could hold, and the hybrid hasn't tested any other charge. The valence-band top is the perfect cell's highest level, moved by r²SCAN's step from its k-point to the true top, and the gap of 5.7 eV is HSE06's by our DFT code. These values leave out spin–orbit coupling, which hardly changes the ground state's gap. The 4f electrons of Nd are held in the core, so any band edge, level or trapping that they would bring is left out.", "The study in r²SCAN has these doubts. At a charge of −3, but for the move of the conduction-band bottom to HSE06's, electrons are bound hardly more deeply than in the perfect crystal, if at all, and may lie on the host. So that charge isn't counted. Whether a charge more negative than −1 is stable isn't known, since that turns on an energy that this method can't give. The hybrid ran only on its structures, so a level beside a charge of −3 isn't settled here either.", "As the Fermi level rises through the gap, the defect's charge seems to go from +1 to 0, then −1, then −3. (+1/0) lies 3.89 eV above the valence-band top and 1.83 eV below the conduction-band bottom. (0/−1) lies 4.40 eV above the valence-band top and 1.32 eV below the conduction-band bottom. (−1/−3) isn't settled, and came out 4.65 eV above the valence-band top and 1.07 eV below the conduction-band bottom. It takes more than one electron at once (negative U), and there the charge −2 lies 0.30 eV higher.", "Counting from the valence-band top, the study from r²SCAN's energies, in the same gap, has (+1/0) at 4.11 eV; (0/−1) at 4.60 eV; (−1/−3) at 4.78 eV. Not all of that study's levels are settled.", "At a charge of +1, it has 6 O at 1.94 Å, where Sb had 6 O at 2.00 Å. At a charge of 0, with one unpaired electron and 87% of the atoms' spin on one W, it has 6 O at 1.96 to 2.01 Å, where Sb had 6 O at 2.00 Å. At a charge of −1, with two unpaired electrons and 89% of the atoms' spin on one W, it has 6 O at 2.02 to 2.06 Å, where Sb had 6 O at 2.00 Å. At a charge of −3, with two unpaired electrons and 90% of the atoms' spin on one W, it has 6 O at 1.99 to 2.09 Å, where Sb had 6 O at 2.00 Å.", "HSE06 often makes so wide a gap too narrow, by a few tenths of an eV or, in the widest, by over 2 eV, so levels may lie further from one edge or both than is given, and one just inside the true gap may be missed."], "on_the_method": {"known_error": "Twenty donors' levels were 0.13 eV from measured ones on average, but the eight deeper than 0.1 eV were 0.3 off and the worst 1.2."}}, "run_times": {"this_property": ["Our DFT code, r²SCAN single point (10 atoms, 4×4×4 k-mesh): 4 s on 4 vCPUs (AMD EPYC).", "Our DFT code, HSE06 single point with band energies (10 atoms, 3×3×3 k-mesh, bands at 1 k-point): 17 s on 16 vCPUs (Intel Xeon).", "Our DFT code, r²SCAN single point with band energies (10 atoms, 5×5×5 k-mesh, bands at 4 k-points): 8 s on 4 vCPUs (Intel Xeon).", "Our DFT code, r²SCAN DFPT Γ-point phonons, permittivity and Born charges with their ground state (10 atoms, 4×4×4 k-mesh, 4×4×4 k-mesh for the field's response in a reduced basis, 8×8×8 k-mesh for the sum of the electric susceptibility): 2.8 min on 16 vCPUs (AMD EPYC).", "pydefect, finite-size charge corrections, 29 runs: 2 to 3 s each on 4 vCPUs (AMD EPYC), summing to 60 s.", "Its runs, timed or not, include those on the perfect crystal, and the semilocal search for the defect's structures."]}}